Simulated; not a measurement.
{"formula": "Cs2Rb3F5", "space_group": "C2/m", "property": "refractive index and optical absorption", "method": {"name": "r²SCAN by independent particles, moved to HSE06's gap, without excitons, local fields, phonons or spin–orbit coupling", "program": "dft", "known_error": "In our tests on 54 crystals with direct gaps over 1.2 eV, it missed the refractive index measured below the gap by 3% on average, while Abbe numbers were about a quarter too high, and absorption near the edge was often only half the measured."}, "notes": ["The onsets rest on HSE06's gap, which is too narrow in such halides, and leave out excitons, which lower a real edge and so take back part of that error. In our tests on five, that gap lay from 1.5 eV under the measured edge of absorption to 0.3 above it.", "The remaining notes are on the crystal's structure and ground state.", "The gap of a halide in r²SCAN is typically 25 to 35% too narrow, by our tests."], "values": {"refractive_index_at_long_wavelengths": 1.47, "electronic_permittivity": 2.16, "refractive_index_at_589_nm": 1.48, "birefringence_at_long_wavelengths": 0.003, "birefringence_at_589_nm": 0.003, "abbe_number": 82, "onset_of_direct_absorption_at_1_per_μm_eV": 7.36, "onset_above_band_gap_eV": 0.19, "onset_of_direct_absorption_at_10_per_μm_eV": 8.8, "direct_absorption_at_589_nm_per_μm": 0, "efficiency_of_an_ideal_solar_cell_0.5_μm_thick_by_direct_absorption_percent": 0.0}, "structure": {"cell": {"a": 14.486, "b": 4.036, "c": 10.413, "beta": 126.01}, "sites": [["Cs", "4i", 0.1748, 0, 0.7718], ["Rb", "2a", 0, 0, 0], ["Rb", "4i", 0.387, 0, 0.6249], ["F", "2d", 0, 0.5, 0.5], ["F", "4i", 0.2027, 0, 0.3071], ["F", "4i", 0.4056, 0, 0.0854]], "relaxed_in": "r²SCAN", "starting_structure": "a calculated one from the Alexandria database"}, "ground_state": {"method": "r²SCAN", "program": "dft", "energy_above_hull_meV_per_atom": 34, "magnetic_order": "none"}, "notes_on_the_results": {"notes": ["Every transition is moved up by 1.23 eV, which makes the least direct gap 7.24 eV, as in HSE06. The band gap in HSE06 is 7.18 eV, and without phonons nothing is absorbed between the two.", "The transition across r²SCAN's least direct gap, at Γ, is weak: its Kane energy 2|p|²/m is 0.67 eV, as a mean over polarisations. The first transition at that point whose mean Kane energy is 1 eV or more lies 0.12 eV higher.", "Some polarisation reaches 1 per μm at 7.28 eV, and at 7.39 eV all of them do, a spread of 0.11 eV. The first polarisation lies at 52° from c and the last along b, 90° apart.", "Up to 14 eV, the mean ε₂, smoothed by 0.1 eV, has a peak of 1.5 at 10.6 eV."]}, "run_times": {"this_property": ["HSE06 single point with band energies (10 atoms, 24 k-points, bands at 1 k-point): 10 s on 16 vCPUs (Intel Xeon).", "r²SCAN single point with independent-particle optics (10 atoms, 81 k-points, 89 bands, k·p interpolation between the k-points): 53 s on 4 vCPUs (Intel Xeon).", "r²SCAN single point with independent-particle optics (10 atoms, 81 k-points, 1 k-point for the optics, 29 empty bands): 19 s on 4 vCPUs (Intel Xeon).", "Together these used 7.5 vCPU-minutes."]}}